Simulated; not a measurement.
{"formula": "FeSi2", "space_group": "P4/mmm", "property": "vacancy", "of": {"defect": "Si vacancy", "charge": 0}, "method": {"name": "r²SCAN supercell, relaxed in a fixed cell", "program": "dft", "known_error": "In 25 pure metals the vacancy's energy was 0.3 eV from the measured one on average and up to 1.1 eV off; no alloy or metallic compound was checked, and of magnetic compounds only two oxides, whose O vacancies were 0.3 and 0.9 eV too high."}, "notes": ["It is in a ferromagnetic supercell of 54 atoms that repeats every 9.5 Å.", "In the compound the chemical potential of Si is at most its element's, and wherever it is lower, the vacancy costs less by as much.", "The remaining notes are on the crystal's structure and ground state.", "A real form can lie above another if it is made at high pressure or temperature. DFT can also misrank two forms, as r²SCAN puts rutile above anatase, and hcp Co above bcc.", "r²SCAN puts the magnetic metals Cr, Fe and Co too low in energy beside many of their compounds, so one that has been made can seem unstable, most of all where that element is among its competing phases."], "caution": "Some of these results are doubtful; see the notes after them.", "values": {"formation_energy_with_its_atom_put_in_its_element_eV": 1.27, "the_same_with_no_atom_moved_eV": 2.19, "element_as": "Si (space group Fd-3m)", "change_of_net_moment_muB": null}, "structure": {"cell": {"a": 2.684, "c": 5.102}, "sites": [["Fe", "1a", 0, 0, 0], ["Si", "2h", 0.5, 0.5, 0.2708]], "relaxed_in": "r²SCAN", "starting_structure": "a calculated one from the Materials Project"}, "ground_state": {"method": "r²SCAN", "program": "dft", "energy_above_hull_meV_per_atom": 71, "magnetic_order": "ferromagnetic", "kind_of_order_is_decided_in_this_method": false}, "notes_on_the_results": {"notes": ["Relaxing moves the nearest atoms: 6 Si by between 1.28 Å inwards and 0.02 Å outwards; 4 Fe by 0.07 Å outwards on average. The distances that shorten by 0.4 Å or more, to under 3.6 Å, are 1 Si–Si from 3.56 to 2.36 Å, 2 Si–Si from 3.80 to 2.95 Å, 2 Fe–Si from 4.46 to 3.58 Å, 1 Si–Si from 3.85 to 3.39 Å and 2 Si–Si from 4.46 to 3.56 Å.", "It changes the crystal's net moment by −2.61 μB. The supercell loses most of its net moment, so a lone defect's effect on the moment may be very different.", "A learned potential (PET-OMat) gave DFT its first guess. It also pushed the atoms around this vacancy to look for other minima, and the lowest that it reached in that way led DFT to the form that counts. Such a search can miss a still lower one. Also relaxed: the same site from its first guess, 0.28 eV higher (its largest move is Si's 0.13 Å). That comparison is only on the relaxation's coarser k-points.", "The remaining notes are on the crystal's structure and ground state.", "The crystal lies 71 meV per atom above another structure of this formula, a measured one (COD 2106045) in space group Cmce.", "The magnetic order is undecided, since the lowest states are too close to rank with confidence. DFT often gives a metal weak moments that the real one lacks, so this one's may not be real."]}, "run_times": {"this_property": ["The learned potential PET-OMat, relaxations of a supercell with a vacancy (53 atoms, 1 defect position): 23 s on 16 vCPUs (AMD EPYC).", "r²SCAN relaxation in a fixed cell, 4 runs (3×3×3 k-mesh, spin-polarised): from 76 s (53 atoms, 4 steps) to 3.4 min (54 atoms, 9 steps) on 16 vCPUs (AMD EPYC), summing to 7.6 min.", "r²SCAN single point, 3 runs: from 7 s (3 atoms, 486 k-points, spin-polarised) to 48 s (53 atoms, 3×3×3 k-mesh) on 4 vCPUs, summing to 68 s.", "r²SCAN single point, 2 runs (6×6×6 k-mesh): 1.9 min (53 atoms) and 7.2 min (54 atoms, spin-polarised) on 16 vCPUs (AMD EPYC).", "Together these used 4.6 vCPU-hours.", "Its runs, timed or not, include those on the perfect crystal, but not any shared ones behind its element's energy."]}}